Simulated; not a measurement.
{"formula": "SrMg2Ni2", "space_group": "I4/mmm", "property": "electric field gradients and quadrupole couplings", "method": {"name": "r²SCAN", "program": "our DFT code", "known_error": "In our tests on 74 crystals, 83 quadrupole couplings of various elements lay typically 10% from the measured ones, and within 25% four times in five, though small ones can be far off."}, "notes": ["The gradients are for atoms at rest. Vzz is the tensor's principal value of largest size. A coupling is the size of eQVzz/h, for the isotope's tabulated quadrupole moment Q (Stone, IAEA, INDC(NDS)-0833, 2021).", "The gradient at Ni is less sure than the known error says. In our repeats of gradients over 0.3 × 10²¹ V/m² that passed our other checks, our DFT code's and VASP's sizes differed by over a quarter at 17 of 48 sites of Ni and 12 of 44 of Ir, against 4% of all others."], "caution": "Some of these results are doubtful; see the notes after them.", "values": {"sites": {"Sr": {"Vzz_1e21_V_per_m2": 4.49, "asymmetry": 0.0, "isotope": "87Sr", "quadrupole_coupling_size_MHz": 33.1, "highest_NQR_line_MHz": 5.51}, "Mg": {"Vzz_1e21_V_per_m2": 0.27, "asymmetry": 0.0, "Vzz_axis": "along c", "isotope": "25Mg", "quadrupole_coupling_size_MHz": 1.3, "highest_NQR_line_MHz": 0.391}, "Ni": {"Vzz_1e21_V_per_m2": 1.54, "asymmetry": 0.0, "isotope": "61Ni", "quadrupole_coupling_size_MHz": 6.05, "highest_NQR_line_MHz": 3.02}}}, "structure": {"cell": {"a": 4.268, "c": 11.099}, "sites": [["Sr", "2a", 0, 0, 0], ["Mg", "4d", 0, 0.5, 0.25], ["Ni", "4e", 0, 0, 0.3968]], "relaxed_in": "r²SCAN", "starting_structure": "a calculated one from the Alexandria database"}, "ground_state": {"method": "r²SCAN", "program": "our DFT code", "energy_above_hull_meV_per_atom": 127, "magnetic_order": "none"}, "notes_on_the_results": {"notes": ["At Sr and Ni, a coarser mesh of k-points may change the gradient by up to a quarter, or by 0.04 × 10²¹ V/m² where it is small."]}, "run_times": {"this_property": ["Our DFT code, r²SCAN single point with electric field gradients, 2 runs (5 atoms): 18 s (1,944 k-points) and 40 s (4,000 k-points) on 4 vCPUs (Intel Xeon)."]}}